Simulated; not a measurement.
{"material": "amorphous Hf₅₉Al₄₁ oxynitride with 42% N", "nominal_atomic_percent": {"Al": 16.51, "Hf": 23.76, "N": 25.09, "O": 34.65}, "how_its_cells_were_made": "The learned potential PET-MAD-S 1.6 cooled 6 melts of about 98 atoms (starting temperature 4100 to 4500 K) at 91 to 99 K/ps, with its pressure corrected to DFT's, to 45% of their starting temperature, and then to 300 K in a few ps. VASP, in r²SCAN+rVV10 without spin, then relaxed each glass's atoms and volume at 0 K. Springs kept the hot anions from pairing. So fast a quench leaves more disorder than a real glass has, and the composition may really crystallise or unmix.", "cell": "Number 4 of 6. One cell's values scatter about the glass's.", "atoms_in_the_cell": {"Al": 16, "Hf": 23, "N": 24, "O": 34}, "structure": {"method": "A learned potential's quench, last relaxed in r²SCAN+rVV10 by our DFT code.", "cubic_cell_side_angstrom": 10.558, "positions_angstrom": {"Al": [[4.22, 0.86, 3.74], [10.27, 9.5, 5.11], [5.1, 3.44, 9.04], [3.68, 6.13, 10.0], [7.28, 6.69, 3.35], [9.41, 10.53, 2.41], [5.85, 3.8, 3.8], [1.83, 3.33, 7.84], [1.27, 5.5, 1.82], [4.09, 6.54, 1.81], [0.52, 5.34, 5.67], [8.04, 2.24, 8.85], [8.42, 10.07, 0.08], [1.58, 1.52, 2.73], [9.78, 4.82, 3.63], [3.63, 3.62, 1.39]], "Hf": [[0.63, 9.3, 10.09], [6.56, 6.82, 9.22], [9.1, 7.37, 1.17], [7.26, 4.9, 6.27], [7.21, 9.69, 4.47], [8.21, 4.19, 1.41], [0.39, 2.64, 0.37], [4.6, 6.73, 4.47], [5.83, 1.49, 1.27], [1.94, 8.02, 7.15], [6.13, 8.81, 1.42], [2.62, 3.88, 4.27], [2.04, 0.65, 5.72], [4.22, 5.51, 7.33], [5.68, 1.92, 6.3], [4.82, 9.24, 6.53], [3.96, 9.17, 9.81], [1.8, 8.72, 2.49], [9.54, 5.17, 9.44], [10.27, 0.85, 7.91], [6.56, 10.45, 8.64], [9.39, 7.68, 7.51], [9.05, 2.3, 5.0]], "N": [[1.02, 5.16, 3.79], [1.93, 3.01, 1.69], [5.54, 8.66, 8.37], [3.21, 7.45, 3.15], [1.61, 2.14, 4.46], [8.72, 5.88, 2.66], [2.31, 9.15, 0.53], [8.8, 3.16, 10.24], [8.52, 0.35, 9.02], [7.77, 8.47, 2.87], [6.21, 1.97, 8.56], [4.06, 0.45, 5.62], [7.17, 2.87, 5.21], [7.47, 8.49, 10.48], [9.85, 9.42, 0.93], [5.32, 10.42, 0.07], [5.15, 5.31, 9.28], [8.31, 5.97, 7.91], [6.48, 5.49, 4.49], [0.34, 6.81, 6.67], [6.54, 10.55, 6.51], [7.99, 5.82, 0.09], [4.71, 7.54, 0.27], [2.91, 5.41, 0.89]], "O": [[4.2, 1.88, 2.27], [1.44, 9.22, 5.55], [8.59, 0.56, 3.96], [4.81, 2.98, 0.18], [3.59, 7.49, 6.16], [9.07, 2.44, 7.35], [0.02, 9.5, 3.41], [3.01, 9.57, 7.95], [6.63, 3.27, 2.24], [5.68, 3.92, 7.07], [0.62, 0.85, 9.77], [5.71, 6.94, 2.5], [0.58, 7.16, 1.76], [3.49, 3.59, 8.2], [4.64, 2.65, 4.58], [7.78, 0.49, 1.39], [0.02, 1.25, 1.93], [2.6, 0.05, 3.18], [8.82, 8.71, 5.76], [5.73, 10.54, 3.09], [10.18, 7.25, 9.61], [1.58, 1.64, 7.41], [5.73, 8.36, 4.94], [9.24, 3.22, 3.17], [5.94, 6.42, 6.96], [3.81, 5.1, 5.39], [2.83, 6.67, 8.53], [4.28, 4.58, 2.9], [9.43, 4.59, 5.41], [0.69, 3.76, 9.1], [10.26, 0.56, 5.88], [10.45, 4.69, 0.93], [0.21, 9.29, 7.98], [1.65, 4.22, 6.34]]}}, "density": {"method": "The volume that VASP's r²SCAN+rVV10 gave after the learned potential's quench.", "known_error": "It was 4% from the measured density (root mean square) in 45 oxide glasses and dense films.", "g_per_cm3": 7.64}, "thermal_conductivity": {"method": "Calculated by the harmonic theory of Allen and Feldman, in r²SCAN+rVV10 without spin, by our plane-wave PAW DFT code. That relaxed the cell's atoms again at its volume, to 0.003 eV/Å, and found its force constants by perturbation theory, at 500 eV and Γ. They were interpolated to 4×4×4 wavevectors, with the long-ranged forces of the Born charges. A mode's diffusivity sums its couplings to the others by the heat flux, and we gave that sum's delta function a Gaussian's standard deviation of 1.3 meV, which is four spacings of the lower half of the modes. The modes have Bose–Einstein statistics, and the structure is frozen at every temperature. Anharmonicity, the long free paths of sound waves, any electrons' heat and a film's interfaces are left out.", "known_error": "It usually reads low, and it failed its check on films. For about 55 bulk oxide glasses at room temperature, it gave a median 0.8 of the measured value, and 0.65 to 1.1 for eight in ten. About a quarter of those were measured as diffusivities, which we multiplied by our own heat capacities. For 19 oxide and nitride films the median was 0.8 too, but that range was 0.5 to 1.6, and it predicted the changes between one laboratory's films no better than assuming none. In–Zn and In–Ga–Zn oxides read 0.45 to 0.75, and no oxide of Hf or Zr could be checked. Other temperatures are nearly unchecked, and the cold values can be much lower still, as Si₃N₄'s was at 100 K.", "at_300_k_w_per_m_k": 0.798, "along_x_y_and_z_at_300_k_w_per_m_k": [0.805, 0.782, 0.809], "by_temperature_w_per_m_k": {"100 K": 0.355, "150 K": 0.51, "200 K": 0.634, "250 K": 0.728, "300 K": 0.798, "400 K": 0.89, "500 K": 0.942, "600 K": 0.974}}, "dielectric_response": {"method": "Perturbation theory in r²SCAN+rVV10 by our DFT code, on a shifted 2×2×2 mesh, with the ions' part from the harmonic modes at Γ. One soft mode can dominate that part in a cell.", "known_error": "These weren't themselves checked against measurements. In 356 oxide cells both constants were a median 2% above those of a method in VASP, whose static constant erred by about 25% against measured oxides. That one was 1.6 to 1.8 times too high for five of nine films with much La or Zr, and only 0.4 to 0.6 of the four highest measured constants, those of Nb₂O₅, SrTa₂O₆, LaLuO₃ and a bismuth borate.", "electronic_dielectric_constant": 4.9, "static_dielectric_constant": 20.2, "mean_born_charges_e": {"Al": 2.84, "Hf": 4.69, "N": -2.93, "O": -2.44}}, "run_times": ["r²SCAN+rVV10 relaxation, perturbation theory with a field and Allen–Feldman sums in our DFT code (97 atoms): 549 s on 16 vCPUs (AMD EPYC)."]}